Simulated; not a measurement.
{"formula": "Y2Ag2SeS3", "space_group": "Cm", "property": "orbital make-up of the electronic states", "method": {"name": "r²SCAN, with Löwdin's projections of the states", "program": "our DFT code", "known_error": "In our tests on 61 crystals, our DFT code and VASP agreed within 0.05 eV on a centre and 1 point on a share nine times in ten, but another choice of orbitals often changes a share by 10 to 60% of itself, and typically moves a centre by 0.1 eV, or by 0.3 for an early metal's d and 0.7 for a metal's p."}, "notes": ["Our DFT code projects the states on free atoms' orbitals, made orthogonal by Löwdin's method, and our own script averages over energy, so counts and shares are approximate.", "A shell's centre is the mean energy of the middle 80% of its filled states, over all its element's atoms, and its marks are the means around their 10% and 90% points. Its count includes its share of the bonds, so a formally empty shell has one too.", "Energies are from the valence-band top, and states are counted down to −12 eV, or −17 for Y 4d, Se 4p and S 3p. A shell may have gaps between its marks, so its centre is a mean and needn't be a level. Weight in a distant band can pull a mark far out, and the centre too.", "The shares of the highest filled and the lowest empty state are means over any states that are degenerate with them. Those within 0.3 eV can differ, since a flatter band nearby can outweigh that state.", "The rest of the states lies in shells that aren't named, such as most elements' outer s, or in no orbital, as between the atoms. At the lowest empty state it is so large that the named shells are a poor description. Most metals' empty p shells aren't projected on, so their neighbours' counts and shares take in part of that weight.", "The d shell of Y is wide enough to take in part of the neighbours' states, so its weight in the filled states can be too high.", "These states are calculated without spin–orbit coupling, which would split Se 4p.", "The remaining notes are on the crystal's structure and ground state.", "r²SCAN puts Cu's and Ag's filled d levels too high, so such a compound's gap is typically 0.6 to 1.1 eV too narrow, and can close."], "structure": {"cell": {"a": 9.465, "b": 9.226, "c": 4.135, "beta": 90.85}, "sites": [["Ag", "4b", 0, 0.2493, 0], ["Y", "2a", 0.2401, 0, 0.7917], ["Y", "2a", 0.7544, 0, 0.2519], ["Se", "2a", 0.4501, 0, 0.3001], ["S", "2a", 0.0468, 0, 0.2802], ["S", "4b", 0.2482, 0.3004, 0.7555]], "relaxed_in": "r²SCAN", "starting_structure": "a calculated one from the Open Quantum Materials Database"}, "values": {"filled_shells": {"Ag 4d": {"electrons_per_atom": 9.8, "centre_eV": -3.7, "lower_mark_eV": -4.7, "upper_mark_eV": -1.8}, "Y 4d": {"electrons_per_atom": 1.8, "centre_eV": null, "lower_mark_eV": null, "upper_mark_eV": -1.5}, "Se 4p": {"electrons_per_atom": 4.8, "centre_eV": -2.62, "lower_mark_eV": -4.7, "upper_mark_eV": -0.8}, "S 3p": {"electrons_per_atom": 4.8, "centre_eV": -3.02, "lower_mark_eV": -4.8, "upper_mark_eV": -1.0}}, "shares_within_0.3_eV_of_the_valence_band_top_percent": {"S 3p": 47, "Se 4p": 27, "Ag 4d": 21, "Y 4d": 1, "the rest": 3}, "shares_within_0.3_eV_of_the_conduction_band_bottom_percent": {"Y 4d": 58, "S 3p": 5, "Se 4p": 2, "Ag 4d": 1, "the rest": 34}, "shares_of_the_highest_filled_state_percent": {"S 3p": 49, "Se 4p": 28, "Ag 4d": 21, "the rest": 2}, "shares_of_the_lowest_empty_state_percent": {"Y 4d": 47, "S 3p": 5, "Se 4p": 1, "Ag 4d": 1, "the rest": 46}}, "ground_state": {"method": "r²SCAN", "program": "our DFT code", "energy_above_hull_meV_per_atom": 27, "magnetic_order": "none"}, "notes_on_the_results": {"notes": ["Part of Y 4d lies far down, among the s bands, which pull its lower mark down to −11.9 eV, and can pull its centre too, which comes out at −3.98 eV, so neither is given as a value."]}, "run_times": {"this_property": ["Our DFT code, r²SCAN single point with density of states (8 atoms, 96 k-points, 1,134-point k-mesh for the density of states): 27 s on 16 vCPUs (AMD EPYC)."]}}